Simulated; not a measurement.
{"formula": "SrFe2Al9", "space_group": "P6/mmm", "property": "plasma frequency and Fermi velocity", "method": {"name": "r²SCAN", "program": "The DFT code and BoltzTraP2 26.3.1", "known_error": "In our tests on 28 metals, its plasma frequencies missed the measured ones by 13% in the median and were mostly too high, most of all in the magnets Fe and FeSn, at 1.7 and 2.6 times the measured."}, "notes": ["BoltzTraP2 interpolated the bands from 1944 irreducible k-points. The sums over the Fermi surface are at 300 K, without spin–orbit coupling. The plasma frequency is Drude's, unscreened. All electrons are taken to have one mean free path λ, which isn't calculated. Correlations that make electrons heavier are left out.", "These are the figures of the magnetic order that is given, and can change much with that order.", "The remaining notes are on the crystal's structure and ground state.", "r²SCAN can give a metal moments that are too large, or that the real one lacks, and can choose the wrong order."], "structure": {"cell": {"a": 7.952, "c": 3.877}, "sites": [["Sr", "1a", 0, 0, 0], ["Fe", "2c", "1/3", "2/3", 0], ["Al", "3f", 0.5, 0, 0], ["Al", "6m", 0.2152, 0.4304, 0.5]], "relaxed_in": "r²SCAN", "starting_structure": "a calculated one, made by putting other elements into a structure from the Materials Project or the Crystallography Open Database and relaxing it with the learned potential PET-OMat"}, "values": {"plasma_frequency_eV": 2.5, "rms_fermi_velocity_1e5_m_per_s": 3.19, "resistivity_times_mean_free_path_1e-16_ohm_m2": 29.5, "lowest_plasma_frequency_eV": 2.04, "highest_plasma_frequency_eV": 2.71, "resistivity_times_mean_free_path_along_best_axis_1e-16_ohm_m2": 26.9, "resistivity_times_mean_free_path_along_worst_axis_1e-16_ohm_m2": 36.3}, "ground_state": {"method": "r²SCAN", "program": "dft", "energy_above_hull_meV_per_atom": 0, "magnetic_order": "antiferromagnetic"}, "notes_on_the_results": {"notes": ["The plasma frequency is 2.71 eV in the ab plane and 2.04 along c, with a root mean square of 2.50. On their own k-mesh, these sums have 0.42 states per eV and atom at the Fermi level.", "The resistivity times λ is 26.9 × 10⁻¹⁶ Ω m² in the ab plane and 36.3 along c, with a harmonic mean of 29.5."]}, "run_times": {"this_property": ["r²SCAN single point with band energies, 2 runs (24 atoms, 7×7×7 k-mesh, spin-polarised): 15 s (bands at 28 k-points) and 27 s (bands at 60 k-points) on 16 vCPUs (AMD EPYC).", "BoltzTraP2, band interpolation and Boltzmann transport, 6 runs (24 atoms, 16 bands): from 5 s (28 irreducible k-points) to 51 s (1,944 irreducible k-points) on 4 vCPUs, summing to 86 s.", "r²SCAN single point with band energies, 13 runs (24 atoms, 7×7×7 k-mesh, spin-polarised): from 33 s (bands at 133 k-points) to 72 s (bands at 486 k-points) on 16 vCPUs (AMD EPYC), summing to 12 min.", "Together these used 3.6 vCPU-hours."]}}